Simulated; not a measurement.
{"formula": "Ca0.5Ba0.5F2", "space_group": "Pnma", "property": "random alloy", "of": {"alloy": "Ca1-xBaxF2", "x": 0.5}, "method": {"name": "r²SCAN on a special quasirandom cell of 120 atoms, at 0 K and without the entropy of mixing; the gap is HSE06's without spin–orbit coupling, self-consistent on one k-point, plus what a dense mesh adds in the end members, and with degenerate band edges averaged", "program": "The DFT code, and icet 4.0 for the arrangement"}, "notes": ["The gap with spin–orbit coupling is HSE06's, less the 0.02 eV that the coupling takes from the end members' gaps in r²SCAN, in proportion.", "The formation energy is relative to fcc Ca, bcc Ba and F₂ molecules."], "caution": "Some of these results are doubtful; see the notes after them.", "values": {"band_gap_eV": 8.92, "band_gap_with_spin_orbit_eV": 8.9, "gap_type": null, "bowing_at_this_x_eV": null, "end_members_gaps_in_this_structure_eV": {"CaF2": 10.02, "BaF2": 9.12}, "mixing_energy_meV_per_atom": 39.0, "interaction_parameter_eV_per_shared_site": 0.469, "formation_energy_eV_per_atom": -4.148, "density_g_per_cm3": 4.56, "volume_Å3_per_atom": 15.38, "volume_above_vegards_law_percent": 3.4}, "structure": {"cell": {"a": 6.376, "b": 3.937, "c": 7.363}, "sites": [[{"Ca": 0.5, "Ba": 0.5}, "4c", 0.2477, 0.25, 0.1036], ["F", "4c", 0.3536, 0.25, 0.4228], ["F", "4c", 0.4781, 0.25, 0.8325]], "relaxed_in": "r²SCAN", "starting_structure": "one between the relaxed CaF2 and BaF2, both begun in the structure of CaF2, which is a calculated one from the Materials Project"}, "ground_state": {"method": "r²SCAN", "program": "dft", "energy_above_hull_meV_per_atom": 66}, "notes_on_the_results": {"notes": ["The cell didn't keep the structure that is given, since its atoms lie 0.36 Å (rms) from their sites, so its values are those of a distorted form.", "The valence top has only 15% of its weight at Γ, unlike an end member's, so the gap counts as neither direct nor indirect. It may be narrower in a larger cell.", "The bowing has no value, since a band edge is unlike the end members'. Taken as they stand, the gaps would give 2.58 eV.", "Among measured and predicted phases the hull is of BaF2 (Fm-3m) and CaF2 (Fm-3m), and lies 27 meV per atom below the end members in this structure, from which the mixing energy is taken.", "The structure is the supercell's average, in CaF2's symmetry, and the atoms lie up to 0.70 Å from its sites. A learned potential took the relaxation's first steps, and DFT finished it.", "Another structure of this formula, one built by analogy in space group Cmc2_1, lies 5 meV per atom above the crystal, which counts as a tie, and its volume is about 15% larger."], "on_the_method": {"known_error": "In our tests on 19 halides to which it gave over 6 eV, HSE06 was 2 eV narrower than the measured gap on average."}}, "run_times": {"this_property": ["r²SCAN single point, 2 runs (12 atoms): 6 s (60 k-points, spin-polarised) and 7 s (270 k-points) on 4 vCPUs (Intel Xeon).", "r²SCAN relaxation (12 atoms, 60 k-points, 5 steps): 8 s on 4 vCPUs (Intel Xeon).", "r²SCAN single point with band energies, 2 runs (12 atoms, 60 k-points): 7 s (bands at 4 k-points) and 10 s (bands at 102 k-points) on 4 vCPUs.", "The learned potential PET-MAD, first guess at the structure, which DFT may not use (12 atoms): 8 s on 4 vCPUs (AMD EPYC).", "r²SCAN single point, 4 runs (12 atoms): from 8 s (80 k-points) to 17 s (200 k-points) on 4 vCPUs (Intel Xeon), summing to 48 s.", "r²SCAN relaxation (12 atoms, 54 k-points, 5 steps): 16 s on 4 vCPUs (Intel Xeon).", "r²SCAN relaxation (120 atoms, 2×2×2 k-mesh, 6 steps): 2.5 min on 16 vCPUs (Intel Xeon).", "r²SCAN single point with band energies, 2 runs: 7 s (12 atoms, 54 k-points, bands at 84 k-points) and 26 s (120 atoms, 1 k-point, bands at 1 k-point) on 16 vCPUs (Intel Xeon).", "r²SCAN single point with band energies, 3 runs (12 atoms): from 5 s (10 k-points, bands at 1 k-point) to 8 s (54 k-points, bands at 4 k-points) on 4 vCPUs (Intel Xeon), summing to 19 s.", "The learned potential PET-MAD, relaxations of the shaken end members, with the choice of their supercell (120 atoms): 41 s on 4 vCPUs (Intel Xeon).", "HSE06 single point with band energies, 4 runs (12 atoms, bands at 1 k-point): from 12 s (32 k-points) to 20 s (10 k-points) on 16 vCPUs (Intel Xeon), summing to 59 s.", "icet and the learned potential PET-MAD, search for a special quasirandom structure, and its relaxation to start DFT from (120 atoms): 3.5 min on 4 vCPUs (AMD EPYC).", "r²SCAN+SOC single point with band energies, 2 runs (12 atoms, 10 k-points, bands at 1 k-point): 11 to 15 s each on 4 vCPUs (Intel Xeon).", "HSE06 single point with unfolded bands (120 atoms, 1 k-point, bands at 1 k-point): 21 min on 16 vCPUs (Intel Xeon).", "Together these used 7.2 vCPU-hours.", "Its runs, timed or not, include those on its pure end members."]}}